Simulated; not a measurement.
{"material": "amorphous SiO₂/largely crystalline HfO₂ with an oxide layer of 75% Be and 25% Tb", "family": "dipole layers between amorphous silica and largely crystalline hafnia", "design": {"dopant": "Be", "codopant": "Tb", "share": 25}, "added_cations_1e14_per_cm2": {"Be": 5.44, "Tb": 1.81}, "method": "Learned potentials made this structure. NEP89 quenched the two films, and PET-MAD relaxed them, and then, with every mass set to 25 u, melted the middle of the stack at 5000 K, held it at 3200 K for 4.5 ps, cooled it to 1400 K in 9 ps and then to 100 K, and relaxed it. r²SCAN in our DFT code at 500 eV (PAW, Γ point, dipole correction) then relaxed it for up to 12 steps, towards 0.12 eV/Å. Atoms tagged 0 stayed where the potentials put them, and those tagged 2 moved as one body. The undoped stacks' and crystalline oxides' values were calculated beforehand in our DFT code, with the same PAW files. A threshold shift is the vacuum step of a blank, which is the same stack with a layer of HfO₂, less this stack's. The learned potential is poor for open 4f shells, so it melted Y in place of Tb, and only the DFT relaxation tells the two apart. There Tb is trivalent, with its 4f electrons held in the core, so their levels are left out of the gap.", "check_against_measurements": "This method missed its check: for six elements, differences between mean shifts were 0.32 V off, where 0.25 was allowed and predicting no change gives 0.44. That supports a large change's direction, and not its size. The other quantities are unchecked. No measured shift was compared for Be. No measured shift was compared for Tb.", "limits": "There is no silicon channel, gate metal or fixed charge, and the layer was put at the interface by hand. The potentials have no explicit long-range electrostatics. PET-MAD's energies favour large dipoles more than r²SCAN's do, so it probably exaggerates differences between layers. The slab's free faces can set its gap. The melt's height is fixed by an assumed volume for each oxide, which the added thickness mostly repeats.", "note": "This is one small glass. Its step scatters from glass to glass by 0.6 to 1.2 V, depending on the layer, so only the mean of many is a prediction. A state's shares are as our DFT code divides it among the atoms, and another division would give other shares.", "caution": "Some of these results are doubtful; see the notes after them.", "zero_of_the_shifts": "The blank only adds HfO₂ to HfO₂, which should shift nothing, yet its vacuum step lies 0.26 ± 0.05 V from that of the stack with no layer, for an unknown cause. So the zero of these shifts is unsure by about that much, and those from the blank were mostly more negative than the measured ones. This layer's mean shift is negative from the blank and positive from the stack with no layer, so the calculation doesn't show which way it moves a threshold.", "threshold_shift_of_all_cells_V": {"mean": -0.131, "standard_error": 0.073, "cells": 128, "mean_from_the_stack_with_no_layer": 0.133}, "r2SCAN": {"vacuum_step_hafnia_less_silica_eV": 0.198, "slab_gap_eV": 3.897, "highest_filled_state_shares": {"O": 0.95, "Si": 0.0, "Hf": 0.05, "Be": 0.0, "Tb": 0.0}, "lowest_empty_state_shares": {"O": 0.59, "Si": 0.12, "Hf": 0.23, "Be": 0.01, "Tb": 0.05}, "threshold_shift_V": -1.536, "largest_force_left_eV_per_angstrom": 0.063, "dopants": {"Be": {"effective_coordination_number": 3.71, "oxygen_bond_angstrom": 1.652, "share_of_its_oxygens_on_Si": 0.32, "share_of_its_oxygens_on_Hf": 0.91}, "Tb": {"effective_coordination_number": 4.94, "oxygen_bond_angstrom": 2.247, "share_of_its_oxygens_on_Si": 0.5, "share_of_its_oxygens_on_Hf": 0.5}}, "Si_O_Si_bridges": 41, "oxygens_on_one_Si": 15, "O_O_bonds": 0}, "structure_from_the_learned_potentials": {"cell_angstrom": [10.5, 10.5, 28.0], "elements": "O Si O O O O Si O O O Si O O O Si O O Si O Si O Si O O O Si O Si Si O Si Si O O O O Si O O O O O Si O O O O O Si Si Si Si O O O O O O O O Si O O Si Si Si O O Si O Si O Hf O O O Hf Hf Hf O O O Hf Hf O O O Hf Hf O O Hf O O O O Hf O O Hf Hf Hf O O O O O O Hf O Hf O O O O O Hf O Hf Hf O Hf O Hf O O O O O O Hf O Hf O O O O O Hf Hf O O O O O Be Be Be Be Be Be O Tb O O O O O O Tb O", "tags": "10101111011001011011101010001011110111000010000100101010010000010110110022222221112212211212111112211222112221112121212121212121221122121211121111111111111111111", "positions_angstrom": [[2.994, 2.542, 12.87], [9.276, 6.598, 8.782], [1.52, 10.429, 10.591], [2.996, 5.014, 5.065], [7.826, 2.395, 10.768], [10.394, 8.667, 11.536], [3.023, 5.515, 13.475], [10.284, 0.629, 12.574], [1.563, 6.036, 6.796], [8.795, 6.26, 10.258], [1.626, 3.253, 12.389], [9.256, 2.443, 7.349], [2.486, 1.594, 8.789], [9.916, 1.644, 15.109], [8.118, 1.306, 7.238], [9.332, 0.263, 10.176], [3.135, 6.698, 10.583], [5.619, 5.34, 8.336], [3.973, 1.13, 10.897], [3.131, 10.287, 10.389], [2.405, 4.502, 14.704], [3.418, 9.474, 7.319], [4.297, 5.062, 12.256], [8.483, 7.932, 8.263], [4.586, 0.595, 13.427], [4.455, 5.193, 5.767], [5.246, 6.572, 5.405], [1.819, 4.564, 6.132], [9.771, 1.806, 13.527], [4.248, 5.209, 7.425], [4.312, 1.788, 12.34], [1.84, 2.954, 9.539], [2.549, 7.053, 13.02], [9.966, 5.606, 12.424], [0.328, 7.123, 8.728], [7.412, 4.673, 11.961], [0.002, 10.212, 11.205], [3.009, 4.049, 9.902], [0.644, 3.569, 8.636], [4.739, 2.2, 7.482], [10.146, 8.079, 6.354], [4.772, 8.794, 6.743], [8.54, 5.932, 11.844], [6.522, 4.073, 7.816], [7.016, 1.912, 6.204], [3.622, 9.763, 8.921], [6.17, 6.789, 7.863], [6.829, 10.414, 11.073], [5.922, 2.996, 6.725], [5.887, 7.631, 6.49], [7.81, 0.882, 10.171], [8.675, 8.676, 6.838], [0.356, 5.535, 16.371], [8.685, 10.321, 6.886], [1.152, 2.631, 10.976], [0.257, 4.085, 6.029], [2.465, 3.141, 6.653], [0.528, 8.827, 17.027], [2.119, 8.528, 7.172], [7.323, 1.287, 8.653], [10.026, 3.853, 7.482], [3.101, 0.407, 6.586], [5.366, 3.873, 5.466], [6.293, 3.394, 15.665], [0.922, 7.451, 7.235], [7.276, 3.036, 12.128], [5.703, 2.626, 12.281], [9.201, 5.213, 7.883], [3.858, 5.254, 10.653], [5.308, 5.274, 9.902], [3.167, 1.871, 7.334], [7.318, 8.254, 6.0], [9.739, 2.361, 21.406], [8.384, 9.365, 22.866], [3.134, 5.861, 22.876], [8.384, 5.86, 22.868], [9.752, 5.86, 21.399], [7.083, 4.108, 22.505], [9.752, 9.362, 21.397], [6.95, 5.41, 19.131], [9.322, 3.27, 16.84], [1.383, 0.311, 18.255], [1.837, 7.61, 22.506], [7.089, 7.611, 22.497], [6.873, 9.301, 19.205], [8.326, 0.625, 20.916], [5.934, 2.363, 22.934], [0.482, 3.718, 15.704], [4.758, 6.71, 16.272], [3.076, 4.103, 20.925], [9.56, 5.921, 19.178], [1.83, 0.613, 22.513], [6.972, 2.394, 18.817], [6.57, 4.238, 17.014], [4.712, 2.803, 15.612], [5.176, 7.631, 12.453], [5.326, 0.702, 15.522], [0.682, 2.361, 22.935], [5.605, 4.109, 21.121], [5.692, 9.546, 12.473], [5.212, 4.357, 18.62], [4.5, 5.861, 21.403], [0.356, 4.108, 21.123], [5.944, 5.866, 22.926], [6.048, 10.104, 16.983], [8.961, 0.387, 17.172], [3.088, 7.613, 20.922], [5.604, 0.615, 21.121], [4.488, 2.362, 21.413], [9.568, 9.571, 19.262], [7.958, 0.533, 18.933], [4.088, 8.94, 18.912], [5.945, 9.36, 22.927], [6.478, 9.826, 14.312], [5.615, 7.613, 21.109], [6.059, 7.62, 17.59], [7.083, 0.614, 22.505], [0.411, 3.049, 13.47], [4.499, 9.363, 21.405], [2.518, 9.134, 17.481], [3.126, 2.364, 22.894], [7.643, 7.292, 18.979], [8.327, 4.102, 20.917], [8.375, 3.789, 18.681], [0.693, 5.865, 22.93], [3.569, 8.226, 16.082], [3.133, 9.364, 22.877], [4.21, 2.608, 19.077], [0.356, 0.615, 21.122], [3.075, 0.625, 20.927], [6.102, 5.992, 13.377], [3.708, 9.237, 11.507], [1.831, 4.108, 22.512], [8.376, 2.363, 22.885], [2.061, 3.04, 16.727], [0.367, 7.612, 21.113], [4.325, 6.029, 19.316], [8.339, 7.613, 20.912], [2.73, 1.713, 18.054], [0.169, 6.917, 17.738], [3.582, 0.511, 16.75], [0.692, 9.358, 22.929], [7.043, 1.915, 15.725], [8.73, 7.526, 17.32], [8.305, 2.403, 13.218], [3.393, 3.909, 15.901], [3.366, 7.354, 19.358], [3.654, 7.667, 11.906], [8.855, 1.729, 16.284], [5.592, 9.085, 18.249], [10.354, 10.051, 17.948], [2.072, 7.338, 18.417], [7.466, 8.711, 15.99], [6.6, 4.259, 14.364], [6.429, 7.023, 15.097], [1.911, 4.825, 12.289], [4.036, 4.921, 16.979], [7.699, 7.039, 12.632], [9.499, 2.287, 19.336], [0.95, 6.841, 11.458], [4.312, 5.934, 14.456]]}, "structure_after_r2SCAN": {"cell_angstrom": [10.5, 10.5, 28.0], "elements": "O Si O O O O Si O O O Si O O O Si O O Si O Si O Si O O O Si O Si Si O Si Si O O O O Si O O O O O Si O O O O O Si Si Si Si O O O O O O O O Si O O Si Si Si O O Si O Si O Hf O O O Hf Hf Hf O O O Hf Hf O O O Hf Hf O O Hf O O O O Hf O O Hf Hf Hf O O O O O O Hf O Hf O O O O O Hf O Hf Hf O Hf O Hf O O O O O O Hf O Hf O O O O O Hf Hf O O O O O Be Be Be Be Be Be O Tb O O O O O O Tb O", "tags": "10101111011001011011101010001011110111000010000100101010010000010110110022222221112212211212111112211222112221112121212121212121221122121211121111111111111111111", "positions_angstrom": [[3.001, 2.429, 12.844], [9.276, 6.598, 8.782], [1.508, 10.348, 10.543], [2.996, 5.014, 5.065], [7.856, 2.324, 10.798], [10.353, 8.605, 11.498], [3.039, 5.405, 13.467], [10.274, 0.556, 12.499], [1.563, 6.036, 6.796], [8.794, 6.234, 10.243], [1.644, 3.168, 12.387], [9.256, 2.443, 7.349], [2.486, 1.594, 8.789], [9.948, 1.435, 15.043], [8.118, 1.306, 7.238], [9.335, 0.204, 10.103], [3.128, 6.642, 10.579], [5.619, 5.34, 8.336], [3.968, 1.056, 10.876], [3.125, 10.217, 10.402], [2.443, 4.354, 14.658], [3.418, 9.474, 7.319], [4.291, 4.962, 12.228], [8.483, 7.932, 8.263], [4.614, 0.478, 13.378], [4.455, 5.193, 5.767], [5.246, 6.572, 5.405], [1.819, 4.564, 6.132], [9.782, 1.704, 13.488], [4.248, 5.209, 7.425], [4.333, 1.69, 12.324], [1.835, 2.936, 9.536], [2.559, 6.955, 13.03], [9.949, 5.537, 12.407], [0.328, 7.123, 8.728], [7.421, 4.609, 11.915], [-0.014, 10.142, 11.143], [3.013, 4.021, 9.864], [0.644, 3.569, 8.636], [4.739, 2.2, 7.482], [10.146, 8.079, 6.354], [4.772, 8.794, 6.743], [8.529, 5.876, 11.82], [6.522, 4.073, 7.816], [7.016, 1.912, 6.204], [3.622, 9.763, 8.921], [6.17, 6.789, 7.863], [6.845, 10.343, 11.034], [5.922, 2.996, 6.725], [5.887, 7.631, 6.49], [7.817, 0.837, 10.161], [8.675, 8.676, 6.838], [0.384, 5.359, 16.31], [8.685, 10.321, 6.886], [1.156, 2.579, 10.96], [0.257, 4.085, 6.029], [2.465, 3.141, 6.653], [0.553, 8.626, 16.928], [2.119, 8.528, 7.172], [7.323, 1.287, 8.653], [10.026, 3.853, 7.482], [3.101, 0.407, 6.586], [5.366, 3.873, 5.466], [6.312, 3.225, 15.574], [0.922, 7.451, 7.235], [7.279, 2.979, 12.153], [5.708, 2.542, 12.241], [9.201, 5.213, 7.883], [3.856, 5.204, 10.644], [5.306, 5.263, 9.894], [3.167, 1.871, 7.334], [7.318, 8.254, 6.0], [9.77, 2.16, 21.309], [8.415, 9.164, 22.77], [3.165, 5.66, 22.78], [8.415, 5.66, 22.771], [9.783, 5.659, 21.303], [7.114, 3.908, 22.409], [9.783, 9.162, 21.301], [6.979, 5.223, 19.048], [9.35, 3.075, 16.761], [1.395, 0.11, 18.159], [1.868, 7.41, 22.41], [7.12, 7.411, 22.401], [6.904, 9.124, 19.148], [8.357, 0.424, 20.819], [5.965, 2.162, 22.838], [0.51, 3.546, 15.672], [4.795, 6.554, 16.263], [3.107, 3.903, 20.828], [9.604, 5.694, 19.09], [1.86, 0.412, 22.417], [7.0, 2.23, 18.73], [6.602, 4.07, 16.916], [4.732, 2.634, 15.532], [5.165, 7.525, 12.424], [5.334, 0.539, 15.486], [0.713, 2.16, 22.839], [5.636, 3.908, 21.025], [5.727, 9.423, 12.438], [5.253, 4.15, 18.542], [4.531, 5.661, 21.307], [0.387, 3.908, 21.026], [5.975, 5.666, 22.829], [6.088, 9.976, 16.951], [8.963, 0.17, 17.061], [3.119, 7.413, 20.825], [5.635, 0.414, 21.025], [4.519, 2.162, 21.316], [9.597, 9.373, 19.156], [7.975, 0.362, 18.848], [4.12, 8.763, 18.828], [5.976, 9.159, 22.831], [6.479, 9.663, 14.26], [5.646, 7.412, 21.013], [6.104, 7.49, 17.523], [7.114, 0.413, 22.408], [0.423, 2.943, 13.453], [4.53, 9.162, 21.309], [2.539, 8.954, 17.396], [3.156, 2.163, 22.798], [7.652, 7.107, 18.91], [8.358, 3.902, 20.821], [8.42, 3.619, 18.612], [0.724, 5.664, 22.834], [3.636, 8.081, 16.004], [3.164, 9.164, 22.781], [4.244, 2.408, 18.984], [0.387, 0.415, 21.026], [3.106, 0.424, 20.83], [6.113, 5.898, 13.368], [3.686, 9.151, 11.5], [1.862, 3.908, 22.416], [8.407, 2.162, 22.788], [2.089, 2.853, 16.677], [0.398, 7.411, 21.016], [4.363, 5.846, 19.207], [8.37, 7.413, 20.816], [2.744, 1.517, 18.01], [0.196, 6.733, 17.682], [3.6, 0.342, 16.686], [0.723, 9.158, 22.832], [7.062, 1.748, 15.632], [8.762, 7.32, 17.266], [8.331, 2.343, 13.219], [3.408, 3.728, 15.859], [3.406, 7.167, 19.271], [3.65, 7.59, 11.914], [8.89, 1.538, 16.217], [5.629, 8.93, 18.194], [10.388, 9.842, 17.857], [2.118, 7.152, 18.326], [7.547, 8.595, 15.966], [6.61, 4.092, 14.258], [6.47, 6.861, 15.078], [1.912, 4.739, 12.272], [4.077, 4.734, 16.9], [7.684, 6.99, 12.591], [9.523, 2.084, 19.229], [0.955, 6.783, 11.488], [4.335, 5.824, 14.427]]}, "notes_on_the_results": {"known_limit": "Where our DFT code holds a lanthanide's 4f shell in the core, it uses pslibrary's PAW files with an added f projector. That projector was set by agreement with VASP, so a repeat in VASP isn't wholly independent. "}, "run_times": ["melt and quench of 2 cells with the learned potential PET-MAD, 64 runs (161 atoms): 2,638 to 6,477 s each on 4 vCPUs (AMD EPYC, Intel Xeon).", "r²SCAN relaxation in our DFT code, 128 runs (161 atoms): 132 to 972 s each on 16 vCPUs (AMD EPYC, Intel Xeon).", "HSE06 single point in our DFT code, 4 runs (161 atoms): 801 to 875 s each on 16 vCPUs (AMD EPYC, Intel Xeon)."]}